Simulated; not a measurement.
{"reaction": "Rh(iPr-amd)(C2H4)2 → Rh(C2H4)2 + iPr-amd", "what": "Loss of iPr-amd from (N,N'-diisopropylacetamidinato)bis(ethylene)rhodium as a radical, in the gas", "ligands": {"iPr-amd": "N,N'-diisopropylacetamidinato", "C2H4": "ethylene"}, "about": "Each species is calculated as one uncharged molecule in vacuum, in its lowest form found, whatever its form in a real solid, liquid or vapour. Molecules are chosen to fill series, and some have never been made.", "series": ["Loss of X from Rh(C2H4)2X as a radical, in the gas"], "method": {"program": "The DFT code, in Gaussian basis sets, with all electrons and scalar relativity (X2C).", "structures": "Shapes, conformers and spins were searched with the learned potential OrbMol-v2. The lowest few of each spin were then relaxed in PBE0-D3(BJ), which also gave the harmonic vibrations. That used x2c-TZVPPall on C and H, and the energies' basis on other atoms.", "energies": "Single points on those structures, each with a search for lower electronic states, in x2c-TZVPPall (quadruple zeta from K on) with added diffuse functions, and with no counterpoise correction. Open shells are unrestricted, and so is a singlet where that lowers it. Each species has the spin that is lowest in ωB97M-V, which is the main method. ωB97M(2) is a double hybrid. Its second-order term can fail badly for a partly filled d shell, above all in the first row.", "CCSD(T)": "On restricted Hartree–Fock orbitals, in x2c-TZVPPall, plus MP2's change on going to x2c-QZVPPall with added diffuse functions. Hf to Hg instead have cc-pwCVTZ-PP and cc-pwCVQZ-PP, with core potentials. The valence is correlated, with any shells just under it, and the rest is frozen. It isn't extrapolated to a complete basis.", "thermal_terms": "An ideal gas at 1 bar, of rigid rotors with PBE0-D3(BJ)'s unscaled harmonic vibrations. The entropy of modes under about 100 cm⁻¹ is damped by Grimme's formula. Only one conformer counts, so entropies and free energies of floppy molecules are rough. All the methods share these terms, and the spin–orbit shift.", "charges_and_bond_orders": "Intrinsic charges and spin populations come from the DFT code's own form of intrinsic atomic orbitals, and bond orders are Wiberg–Mayer indices in similar orbitals.", "spin_orbit_coupling": "Its shift is that of self-consistent two-component PBE0, in a triple-zeta basis with spin–orbit core potentials on heavy atoms. A light degenerate radical has its first-order lowering instead, and a free F, Cl or Br atom has its hydride's shift plus that lowering (an atom's from the DFT code's built-in PBE atom)."}, "check_against_measurements": "This reaction counts as unchecked, as the check had too few cases like it. On 30 measured transition metals' bond enthalpies (nearly all to F, Cl or methyl, and none of them to Zr or Hf), ωB97M-V is off by a mean of 18 kJ/mol (4.8%), and passes the marks that were set beforehand.", "check_of_the_search": "Of 139 random reactions that were searched again, with 2.5 times the effort and other random starts, 0 of 263 species and 2 of 32 saddles came out over 4 kJ/mol lower. The largest fall in a barrier was 41 kJ/mol (13%). The reaction enthalpies moved by a mean of 0.1 kJ/mol (0.04%). That leaves out 1 whose repeat hadn't ended.", "doubts": ["Some of these results are doubtful; see the notes after them."], "products_less_reactants": {"enthalpy_at_298_K_kJ_per_mol": {"ωB97M-V": 303.9, "PBE0-D3(BJ)": 300.4, "r²SCAN-D4": 309.5, "ωB97M(2)": 348.6, "CCSD(T)": 343.2}, "agreement": "The 5 values agree on its sign. They span 48 kJ/mol, or 16% of ωB97M-V's.", "its_parts_kJ_per_mol": {"ωB97M-V electronic energy": 321.5, "spin–orbit shift": -2.1, "PBE0-D3(BJ) zero-point energy": -18.4, "heating to 298 K": 3.0}, "PBE0-D3(BJ)_entropy_at_298_K_J_per_mol_K": 221, "ωB97M-V_Gibbs_energy_at_1_bar_kJ_per_mol": {"298 K": 238, "500 K": 193, "700 K": 149}, "D3(BJ)_dispersion's_part_of_PBE0's_value_kJ_per_mol": 37.1}, "the_broken_bond_in_PBE0-D3(BJ)": {"ligand": "iPr-amd", "binds": "by 2 of its 2 possible donor atoms", "distances_Å": {"Rh–N": [2.085, 2.09]}, "sum_of_those_bonds'_orders": 0.82, "ligand's_intrinsic_charge_e": -0.37, "ligand's_Bader_charge_e": -0.45, "electronic_energy_to_part_the_unrelaxed_fragments_kJ_per_mol": 410, "their_relaxation_afterwards_kJ_per_mol": {"the rest": -61, "the ligand": -31}}, "ceilings_on_the_rate": {"method": "A rough ceiling, as no path was searched: the equilibrium constant, times the rate at which the two products would rejoin if every collision of hard spheres 5 Å across did so, and at most kT/h. A barrier to rejoining, a change of spin or the need to line up makes the real rate lower, perhaps by powers of ten. It's the forward rate alone, in the high-pressure limit, so a small molecule at a reactor's pressure can be far slower, and a surface far faster. The rates aren't checked against measurements, and an error of 10 kJ/mol changes one 8-fold at 300 °C. The methods share their entropies, whose error can be tenfold too, and isn't in the spread.", "200 °C": {"log10_of_the_rate_per_s": {"ωB97M-V": -12.3, "PBE0-D3(BJ)": -11.9, "r²SCAN-D4": -13.0, "ωB97M(2)": -17.3, "CCSD(T)": -16.7}, "spread_across_methods_in_powers_of_ten": 5.3, "in_ωB97M-V": {"set_by": "the products' parting", "ΔH_kJ_per_mol": 303, "log10_of_the_prefactor_of_exp(−ΔH/RT)_per_s": 21.1}}, "300 °C": {"log10_of_the_rate_per_s": {"ωB97M-V": -6.5, "PBE0-D3(BJ)": -6.2, "r²SCAN-D4": -7.0, "ωB97M(2)": -10.6, "CCSD(T)": -10.1}, "spread_across_methods_in_powers_of_ten": 4.4, "in_ωB97M-V": {"set_by": "the products' parting", "ΔH_kJ_per_mol": 302, "log10_of_the_prefactor_of_exp(−ΔH/RT)_per_s": 21.0}}, "400 °C": {"log10_of_the_rate_per_s": {"ωB97M-V": -2.4, "PBE0-D3(BJ)": -2.2, "r²SCAN-D4": -2.9, "ωB97M(2)": -5.9, "CCSD(T)": -5.5}, "spread_across_methods_in_powers_of_ten": 3.7, "in_ωB97M-V": {"set_by": "the products' parting", "ΔH_kJ_per_mol": 301, "log10_of_the_prefactor_of_exp(−ΔH/RT)_per_s": 20.9}}}, "species": [{"species": "Rh(iPr-amd)(C2H4)2", "name": "(N,N'-diisopropylacetamidinato)bis(ethylene)rhodium", "formula": "C12H25N2Rh", "spin": "singlet", "spins_tried": ["singlet", "triplet"], "starts_relaxed": {"by the learned potential": 50, "by DFT, until clearly higher": 2}, "in_PBE0-D3(BJ)": {"bonds_to_the_centre": [{"ligand": "iPr-amd", "count": 1, "binds": "by 2 of its 2 possible donor atoms", "distances_Å": {"Rh–N": [2.085, 2.09]}, "sum_of_those_bonds'_orders": 0.82, "ligand's_intrinsic_charge_e": -0.37}, {"ligand": "C2H4", "count": 2, "binds": "by 2 of its 2 possible donor atoms", "distances_Å": {"Rh–C": [2.104, 2.12]}, "sum_of_those_bonds'_orders": 1.06, "ligand's_intrinsic_charge_e": -0.13}], "angles_degrees": {"C2H4–Rh–C2H4": [94], "C2H4–Rh–N": [101, 102, 164, 165], "N–Rh–N": [64]}, "centre's_charge_e": {"intrinsic": 0.64, "Bader": 0.65}, "dipole_moment_D": 2.0, "highest_filled_level_eV": -5.48, "orbital_gap_eV": 4.61, "zero_point_energy_kJ_per_mol": 929.8, "entropy_at_298_K_J_per_mol_K": 586, "strongest_harmonic_infrared_bands_[cm⁻¹,km/mol]": [[1261, 96], [1369, 90], [1532, 122], [1566, 303], [3132, 162]], "atoms_Å": "Rh 0.000 0.000 0.000; C 2.863 2.708 0.806; C 2.440 1.542 1.693; C 3.421 0.387 1.583; N 1.101 1.090 1.395; C 0.011 1.701 1.833; C 0.003 2.897 2.736; N -1.097 1.125 1.379; C -2.382 1.778 1.486; C -3.505 0.756 1.481; C -2.591 2.813 0.384; H 2.835 2.414 -0.246; H 3.878 3.034 1.043; H 2.192 3.559 0.929; H 2.474 1.882 2.736; H 4.414 0.696 1.917; H 3.094 -0.453 2.196; H 3.509 0.044 0.551; H -0.670 2.727 3.578; H 0.993 3.118 3.124; H -0.358 3.777 2.202; H -2.428 2.303 2.449; H -4.462 1.238 1.690; H -3.585 0.270 0.507; H -3.331 -0.012 2.236; H -2.558 2.334 -0.596; H -3.559 3.310 0.490; H -1.813 3.578 0.402; C 1.483 -0.223 -1.476; C 1.405 -1.402 -0.743; H 1.077 -0.169 -2.479; H 2.250 0.512 -1.260; H 2.106 -1.616 0.055; H 0.934 -2.276 -1.177; C -1.480 -1.423 -0.466; C -1.447 -0.460 -1.470; H -1.066 -2.409 -0.634; H -2.212 -1.372 0.330; H -2.174 0.343 -1.494; H -1.004 -0.694 -2.432"}}, {"species": "Rh(C2H4)2", "name": "bis(ethylene)rhodium", "formula": "C4H8Rh", "spin": "doublet", "⟨S²⟩_in_ωB97M-V": 0.753, "starts_relaxed": {"by the learned potential": 32, "by DFT, until clearly higher": 3}, "in_PBE0-D3(BJ)": {"bonds_to_the_centre": [{"ligand": "C2H4", "count": 2, "binds": "by 2 of its 2 possible donor atoms", "distances_Å": {"Rh–C": [2.12, 2.123]}, "sum_of_those_bonds'_orders": 1.06, "ligand's_intrinsic_charge_e": -0.19}], "angles_degrees": {"C2H4–Rh–C2H4": [179]}, "centre's_charge_e": {"intrinsic": 0.38, "Bader": 0.32}, "centre's_intrinsic_spin_population": 0.98, "dipole_moment_D": 0.01, "highest_filled_level_eV": -5.44, "orbital_gap_eV": 3.18, "zero_point_energy_kJ_per_mol": 278.6, "entropy_at_298_K_J_per_mol_K": 340, "strongest_harmonic_infrared_bands_[cm⁻¹,km/mol]": [[394, 59], [947, 22], [1260, 86], [1540, 18], [3116, 16]], "atoms_Å": "Rh 0.000 0.000 0.000; C -0.716 1.284 1.532; C 0.011 0.250 2.105; H -1.801 1.257 1.521; H -0.268 2.264 1.394; H -0.496 -0.601 2.551; H 1.037 0.406 2.424; C -0.213 -1.165 -1.759; C 0.945 -0.405 -1.855; H -0.166 -2.213 -1.478; H -1.121 -0.856 -2.270; H 0.959 0.508 -2.441; H 1.915 -0.848 -1.650"}}, {"species": "iPr-amd", "name": "the neutral radical of the N,N'-diisopropylacetamidinato ligand", "formula": "C8H17N2", "smiles": "CC([N]C(C)C)=NC(C)C", "spin": "doublet", "⟨S²⟩_in_ωB97M-V": 0.785}], "notes_on_the_results": {"doubts": ["ωB97M-V's reaction energy is 39 kJ/mol below CCSD(T)'s 361 (both electronic), so the main value is unsure.", "The reaction energy by ωB97M(2) lies 39 kJ/mol outside the range of ωB97M-V, PBE0-D3(BJ) and r²SCAN-D4. Either side may be wrong, as where one determinant describes a species badly."]}, "run_times": ["search over shapes, conformers and spins, with the learned potential OrbMol-v2, 3 runs (13 to 40 atoms): 47 to 522 s each on 4 vCPUs (AMD EPYC, Intel Xeon).", "PBE0-D3(BJ) relaxations and vibrations, in the DFT code (40 atoms): 543 s on 16 vCPUs (AMD EPYC).", "single points in four functionals, with PBE0's charges and bond orders, in the DFT code (40 atoms): 605 s on 16 vCPUs (AMD EPYC).", "PBE0-D3(BJ) relaxations and vibrations, in the DFT code (13 atoms): 431 s on 4 vCPUs (AMD EPYC).", "single points in four functionals, with PBE0's charges and bond orders, in the DFT code (13 atoms): 323 s on 4 vCPUs (AMD EPYC).", "PBE0-D3(BJ) relaxations and vibrations, in the DFT code (27 atoms): 157 s on 8 vCPUs (AMD EPYC).", "single points in four functionals, with PBE0's charges and bond orders, in the DFT code (27 atoms): 99 s on 8 vCPUs (AMD EPYC).", "PBE0 single points without and with spin–orbit coupling, in the DFT code (40 atoms): 32 s on 16 vCPUs (AMD EPYC).", "CCSD(T) in a triple-zeta basis, and MP2 in a quadruple-zeta one, in the DFT code, 2 runs (27 to 40 atoms): 72 to 157 s each on one H200.", "PBE0 single points without and with spin–orbit coupling, in the DFT code (13 atoms): 83 s on 4 vCPUs (AMD EPYC).", "CCSD(T) in a triple-zeta basis, and MP2 in a quadruple-zeta one, in the DFT code (13 atoms): 677 s on 16 vCPUs (AMD EPYC).", "PBE0 single points without and with spin–orbit coupling, in the DFT code (27 atoms): 185 s on 8 vCPUs (AMD EPYC).", "PBE0-D3(BJ) single points of the two unrelaxed fragments, in the DFT code (13 atoms): 9 s on 16 vCPUs (AMD EPYC)."]}